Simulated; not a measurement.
{"material": "amorphous Sn₃₈In₃₆Ga₂₆ oxide", "nominal_atomic_percent": {"Ga": 9.67, "In": 13.38, "O": 62.83, "Sn": 14.13}, "how_its_cells_were_made": "The learned potential PET-MAD-S 1.6 cooled 6 melts of about 100 atoms (starting temperature 3600 to 4000 K) at 79 to 88 K/ps, with its pressure corrected to DFT's, to 45% of their starting temperature, and then to 300 K in a few ps. VASP, in r²SCAN+rVV10 without spin, then relaxed each glass's atoms and volume at 0 K. Springs kept the hot anions from pairing. So fast a quench leaves more disorder than a real glass has, and the composition may really crystallise or unmix.", "cells": 6, "density": {"method": "The volume that VASP's r²SCAN+rVV10 gave after the learned potential's quench.", "known_error": "It was 4% from the measured density (root mean square) in 45 oxide glasses and dense films.", "g_per_cm3": 6.41}, "thermal_conductivity": {"method": "Calculated by the harmonic theory of Allen and Feldman, in r²SCAN+rVV10 without spin, by our plane-wave PAW DFT code. That relaxed each cell's atoms again at its volume, to 0.003 eV/Å, and found its force constants by perturbation theory, at 500 eV and Γ. They were interpolated to 4×4×4 wavevectors, with the long-ranged forces of the Born charges. A mode's diffusivity sums its couplings to the others by the heat flux, and we gave that sum's delta function a Gaussian's standard deviation of 1 to 1.1 meV, which is four spacings of the lower half of the modes. The modes have Bose–Einstein statistics, and the structure is frozen at every temperature. Anharmonicity, the long free paths of sound waves, any electrons' heat and a film's interfaces are left out.", "known_error": "It usually reads low, and it failed its check on films. For about 55 bulk oxide glasses at room temperature, it gave a median 0.8 of the measured value, and 0.65 to 1.1 for eight in ten. About a quarter of those were measured as diffusivities, which we multiplied by our own heat capacities. For 19 oxide and nitride films the median was 0.8 too, but that range was 0.5 to 1.6, and it predicted the changes between one laboratory's films no better than assuming none. In–Zn and In–Ga–Zn oxides read 0.45 to 0.75, and no oxide of Hf or Zr could be checked. Other temperatures are nearly unchecked, and the cold values can be much lower still, as Si₃N₄'s was at 100 K.", "numerical_tests": "In tests on three to fourteen oxide cells each, other k-points, a higher cutoff or HSE06 moved the value at 300 K by under 2%. Twice the atoms moved Al₂O₃'s by 2%, and SiO₂'s by −1 ± 8%. VASP's force constants, with our own sum, agreed within 3% in two cells.", "at_300_k_w_per_m_k": 0.79, "its_standard_error_over_the_cells": 0.01, "by_cell_at_300_k_w_per_m_k": {"1": 0.763, "2": 0.763, "3": 0.824, "4": 0.792, "5": 0.84, "6": 0.759}, "thermal_diffusivity_at_300_k_mm2_per_s": 0.317, "by_temperature_w_per_m_k": {"100 K": 0.429, "150 K": 0.571, "200 K": 0.671, "250 K": 0.741, "300 K": 0.79, "400 K": 0.851, "500 K": 0.884, "600 K": 0.904}}, "minimum_thermal_conductivity": {"method": "Cahill and Pohl's formula, for comparison, with the speeds of sound from Voigt's averages of VASP's r²SCAN+rVV10 elastic constants. For those a learned potential proposed how the ions follow a strain.", "known_error": "For about 75 oxides and nitrides, the value at 300 K was a median 1.0 times the measured one, and 0.7 to 1.6 for eight in ten. Such cells' Young's moduli average about a fifth under the measured ones, so the speeds are probably a tenth low.", "longitudinal_and_transverse_speeds_km_per_s": [5.11, 2.61], "at_300_k_w_per_m_k": 0.94, "at_high_temperature_w_per_m_k": 1.1}, "thermodynamics": {"method": "Our harmonic sums over the same r²SCAN+rVV10 modes of our DFT code, at constant volume.", "known_error": "They weren't checked against measurements. They leave out anharmonicity, expansion, the glass transition and the configurational entropy.", "heat_capacity_j_per_g_k": {"100 K": 0.166, "150 K": 0.246, "200 K": 0.308, "250 K": 0.355, "300 K": 0.389, "400 K": 0.432, "500 K": 0.457, "600 K": 0.472}, "vibrational_entropy_at_300_k_j_per_k_and_mole_of_atoms": 20.4, "zero_point_energy_mev_per_atom": 66.6}, "vibrations": {"method": "Our sums over the same harmonic r²SCAN+rVV10 modes and Allen–Feldman diffusivities of our DFT code, with the cells pooled. A participation ratio is 1 where all atoms share a mode's energy equally.", "known_error": "They weren't checked against measurements. In four cells of various glasses, VASP's wavenumbers agreed within about 5 cm⁻¹ (root mean square). So small a cell describes the lowest band poorly, and overstates a localised mode's participation ratio.", "columns": ["per cent of the modes", "their mean diffusivity in mm²/s", "per cent of the conductivity at 300 K", "their mean participation ratio at Γ", "per cent of the infrared intensity at Γ, by the Born charges of every cell"], "by_wavenumber_per_cm": {"0 to 50": [1.7, 0.845, 6.0, 0.16, 0.3], "50 to 100": [7.7, 0.499, 15.8, 0.26, 1.1], "100 to 150": [10.6, 0.42, 17.9, 0.31, 2.1], "150 to 200": [9.7, 0.374, 14.1, 0.37, 3.8], "200 to 250": [8.8, 0.307, 10.1, 0.39, 5.1], "250 to 300": [7.9, 0.242, 6.9, 0.38, 7.9], "300 to 350": [6.9, 0.213, 5.0, 0.32, 10.3], "350 to 400": [5.7, 0.204, 3.7, 0.26, 8.1], "400 to 450": [5.9, 0.237, 4.1, 0.24, 13.3], "450 to 500": [6.2, 0.26, 4.4, 0.26, 13.6], "500 to 550": [6.3, 0.25, 4.0, 0.27, 11.7], "550 to 600": [5.8, 0.236, 3.1, 0.25, 8.2], "600 to 650": [5.4, 0.208, 2.3, 0.22, 5.8], "650 to 700": [4.9, 0.176, 1.6, 0.17, 4.4], "700 to 750": [3.9, 0.123, 0.8, 0.12, 2.6], "750 to 800": [2.2, 0.048, 0.2, 0.05, 1.4], "800 to 850": [0.3, 0.007, 0.0, 0.03, 0.2], "850 to 900": [0.1, 0.004, 0.0, 0.01, 0.2]}}, "dielectric_response": {"method": "Perturbation theory in r²SCAN+rVV10 by our DFT code, on a shifted 2×2×2 mesh, with the ions' part from the harmonic modes at Γ. One soft mode can dominate that part in a cell, so these are medians over every cell.", "known_error": "These weren't themselves checked against measurements. In 356 oxide cells both constants were a median 2% above those of a method in VASP, whose static constant erred by about 25% against measured oxides. That one was 1.6 to 1.8 times too high for five of nine films with much La or Zr, and only 0.4 to 0.6 of the four highest measured constants, those of Nb₂O₅, SrTa₂O₆, LaLuO₃ and a bismuth borate.", "electronic_dielectric_constant": 4.19, "static_dielectric_constant": 14.8, "mean_born_charges_e": {"Ga": 3.0, "In": 3.34, "O": -2.07, "Sn": 4.05}}, "run_times": ["r²SCAN+rVV10 relaxation, perturbation theory with a field and Allen–Feldman sums in our DFT code, 6 runs (97 to 102 atoms): 524 to 823 s each on 16 vCPUs (AMD EPYC)."]}